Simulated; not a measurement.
{"formula": "EuYTl2", "space_group": "P4/mmm", "property": "Mössbauer parameters", "of": {"nucleus": "151Eu"}, "method": {"name": "r²SCAN", "program": "dft", "known_error": "In our tests its isomer shifts missed 26 measured ones by 1.3 mm/s on average, of a range of 14."}, "notes": ["The parameters are for atoms at rest. Velocities are for the γ ray of 21.54 keV. The coupling is eQVzz, for the ground level's tabulated quadrupole moment Q of +903 mb (Stone, IAEA, INDC(NDS)-0833, 2021).", "The isomer shift is against EuF₃, from the density at the nucleus by a straight line that is fitted to the measured shifts of 26 sites. It spreads the shifts of Eu(II) about half as widely again as they are measured. For Eu(III) it has held only in oxides and a fluoride. Beside Cl and Br, r²SCAN left that ion partly divalent, and its shift 4 mm/s too low. We haven't compared this nucleus's calculated couplings with measured ones.", "Spin–orbit coupling is left out, which can move the gradients at and beside Eu and Tl. In our tests it moved some heavy elements' by next to nothing, and Bi's in Bi₂Se₃ by over half.", "The gradients are those of the magnetic state, whose order, uneven filling of the orbitals or slight distortion can give a site a gradient or an asymmetry that the structure's symmetry forbids.", "In a metal, Eu that is really trivalent or of intermediate valence can come out too nearly divalent, with a shift that is several mm/s too low.", "The remaining notes are on the crystal's structure and ground state.", "r²SCAN puts Eu's filled 4f levels too high, which narrows the gap of a compound of divalent Eu or closes it, and its volume can be 5% too small.", "r²SCAN can choose the wrong magnetic order in a metal."], "caution": "The crystal's structure or ground state is in some doubt; see the notes after the results.", "values": {"sites": {"Eu": {"isomer_shift_mm_per_s": -9.2, "quadrupole_coupling_mm_per_s": -4.82, "Vzz_1e21_V_per_m2": -3.83, "asymmetry": 0, "Vzz_axis": "along c"}}}, "structure": {"cell": {"a": 3.87, "c": 7.733}, "sites": [["Eu", "1a", 0, 0, 0], ["Y", "1b", 0, 0, 0.5], ["Tl", "2h", 0.5, 0.5, 0.2671]], "relaxed_in": "r²SCAN", "starting_structure": "a calculated one from the Alexandria database"}, "ground_state": {"method": "r²SCAN", "program": "dft", "energy_above_hull_meV_per_atom": 5, "magnetic_order": "ferromagnetic", "kind_of_order_is_decided_in_this_method": false}, "notes_on_the_results": {"notes": ["No hyperfine field is given, since in our tests at Eu and Gd its contact part was 3 to 8 times the whole measured field.", "The remaining notes are on the crystal's structure and ground state.", "Learned potentials relaxed some other structures of this formula and put them higher, and DFT didn't calculate them, so one may still be lower.", "The magnetic order is undecided, since the lowest states are too close to rank with confidence."]}, "run_times": {"this_property": ["r²SCAN single point with electric field gradients, 2 runs (4 atoms, spin-polarised): 44 s (3,388 k-points) and 1.8 min (8,820 k-points) on 16 vCPUs (Intel Xeon)."]}}